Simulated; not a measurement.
{"step": "2 NH* → NH2* + N*", "face": "Ir(211)", "about": "Part of a network of reactions for the thermal atomic layer deposition of Ir on itself. The slab was cut from the crystal at rev-vdW-DF2's lattice (a = 3.859 Å), and is 8.5 Å thick, with its lowest 50% of atoms held. It has (111) terraces three atoms wide, between (100) steps. In rev-vdW-DF2's tests of this slab with Cl, CO and an adatom, a finer k-mesh than the energies' moved an energy of adsorption by up to 0.008 eV (0.4%), a wider cell (where the site was the same) by 0.009 eV (0.5%), and more held layers by 0.02 eV (1.2%), where the percentages are of those energies' mean size.", "method": "Plane-wave PAW DFT in our DFT code. rev-vdW-DF2 made the structures and vibrations, from starts that learned potentials proposed, and r²SCAN+rVV10, optB88-vdW and RPBE are single points on those structures. optB88-vdW is close kin to rev-vdW-DF2, so their agreement shows little, and RPBE has no dispersion, so it binds large fragments too weakly. A star marks what is adsorbed. Each fragment is alone in its cell on a clean face, where a film that grows is crowded and rough. Energies are electronic, with no zero-point energy unless they say so. The slab is Ir72, with its lowest 36 atoms held, in a cell of 1.09 nm² by 25 Å, with a dipole correction. Its k-mesh is 2×2 shifted for structures and 3×3 shifted for energies, which are extrapolated from a Gaussian smearing of 0.2 eV. Each energy had a search for lower electronic states. rev-vdW-DF2's also tested for a magnet, and the other methods have spin only where it found one. Wavenumbers are with the slab held still, so by the reduced mass the stretch of a bond to one of its atoms is too low, by up to about half where that atom is much the lighter. Reactants and products are each at their lowest found, and apart, from runs that aren't among those timed here. Atoms count as bonded within 1.22 times the sum of their covalent radii plus 0.1 Å, and hollows of different stacking aren't told apart.", "search": "The learned potential PET-MAD began 18 scans and 40 guesses with the bonds half made, and refined the lowest, which it also tried at 24 other places. Another learned potential climbed from 32 copies of the lowest tops. DFT tried 1 of the lowest paths, and a lower one may exist. Moves between sites and conformers are taken to be faster than the step. One calculator jumped between all these structures, which is the likely cause of any warning on its trajectory's energy.", "known_errors": ["Against 15 barriers of small molecules on Ru, Rh, Ir and NiAl, derived from measurements (three are those of functionals that match molecular beams, one of them RPBE), the mean absolute error was 0.41 eV (46% of the mean size) in rev-vdW-DF2, 0.50 (55%) in r²SCAN+rVV10, 0.35 (39%) in optB88-vdW and 0.16 (18%) in RPBE. On average rev-vdW-DF2 put the 7 from the gas 0.56 eV (77%) too low, the 5 splittings on the surface 0.29 eV (31%) too low and the 3 recombinations 0.28 eV (22%) too high. In rev-vdW-DF2, 29 differences between them of over 0.2 eV (0.87 on average) were 58% off, and 86% had the right sign. So rev-vdW-DF2 missed our pass mark (0.2 eV and 25%, with differences under 50% off and 85% right in sign). RPBE met it. Trends between faces are barely tested. No measured case had a halogen, a precursor or a large ligand, or was on Mo or a silicide.", "A random 162 steps were searched again on PET-MAD alone, about three times as hard and from another seed. In rev-vdW-DF2 its top was over 0.1 eV lower (about 14% of a typical barrier) in 24, and that much higher in 11. Only 10 of the lower ones were converged saddles that lead to the products, and those were at most 0.5 eV lower.", "As a test of the program alone, VASP made r²SCAN+rVV10 single points on the same structures for 1099 steps of smaller fragments without spin. Its barriers differed from our DFT code's by a mean 0.004 eV (0.6% of their mean size), and by at most 0.03."], "outcome": "The top is a saddle that was converged on DFT's forces, with a negative curvature along its mode. DFT relaxations from its two sides gave the structures before and after it. Those could stop at 0.05 eV/Å, so either may be a shelf and no true minimum.", "top_above_the_reactants_eV": {"rev-vdW-DF2": 1.13, "r²SCAN+rVV10": 1.09, "optB88-vdW": 1.21, "RPBE": 1.4, "range": "0.31 eV, 26% of their mean size (0.12 eV without RPBE)"}, "reaction_energy_eV": {"rev-vdW-DF2": -0.25, "r²SCAN+rVV10": -0.31, "optB88-vdW": -0.26, "RPBE": -0.27, "range": "0.06 eV, 22% of their mean size (0.06 eV without RPBE)", "signs": "agree"}, "rates": {"about": "By transition-state theory, at kT/h over the highest in free energy of the top and the two sides, with no tunnelling, diffusion or count of equivalent paths. Where two fragments meet, a constant is per site, and is to be multiplied by both coverages. The adsorbate's atoms vibrate harmonically on a rigid slab, with imaginary modes and those under 50 cm⁻¹ raised to that, which understates the entropy of what is loosely bound.", "°C": [200, 300, 400], "forward": {"rev-vdW-DF2_zero_point_change_to_the_top_eV": -0.06, "rev-vdW-DF2_prefactor_over_the_top_at_300_°C_per_s": "1.0e+12", "log10_rate_constant_per_s": {"rev-vdW-DF2": [0.7, 2.6, 4.0], "r²SCAN+rVV10": [1.1, 2.9, 4.3], "optB88-vdW": [-0.1, 1.9, 3.4], "RPBE": [-2.2, 0.2, 2.0], "range": [3.3, 2.7, 2.3], "range_without_RPBE": [1.2, 1.0, 0.9]}}, "backward": {"rev-vdW-DF2_zero_point_change_to_the_top_eV": -0.14, "rev-vdW-DF2_prefactor_over_the_top_at_300_°C_per_s": "1.8e+12", "log10_rate_constant_per_s": {"rev-vdW-DF2": [-0.9, 1.4, 3.0], "r²SCAN+rVV10": [-1.2, 1.2, 2.8], "optB88-vdW": [-1.8, 0.6, 2.4], "RPBE": [-4.0, -1.2, 0.8], "range": [3.1, 2.6, 2.2], "range_without_RPBE": [0.9, 0.8, 0.6]}}}, "in_rev-vdW-DF2": {"apart": {"NH*": "N to 2 Ir", "NH2*": "N to 2 Ir", "N*": "N to 2 Ir"}, "along_the_path": {"before": {"eV_against_the_top_on_the_structures_mesh": -0.41, "parting_N3–H4_Å": 1.02, "forming_N1–H4_Å": 2.47, "bonded": "N to 2 Ir; N to 3 Ir"}, "top": {"eV_against_the_top_on_the_structures_mesh": 0.0, "parting_N3–H4_Å": 1.21, "forming_N1–H4_Å": 1.37, "bonded": "N to 2 Ir; N to 3 Ir"}, "after": {"eV_against_the_top_on_the_structures_mesh": -0.54, "parting_N3–H4_Å": 2.46, "forming_N1–H4_Å": 1.03, "bonded": "N to 2 Ir; N to 3 Ir"}}, "at_the_top": {"bonds_to_the_slab_Å": {"N1–Ir(s)": [2.02, 2.02], "N3–Ir(s)": [1.95, 2.02, 2.02]}, "own_bonds_Å": {"N1–H2": 1.03, "N3–H4": 1.21}, "bader_charge_e": -1.01, "bader_charges_e": {"N1": -0.99, "H2": 0.38, "N3": -0.88, "H4": 0.48}, "work_function_eV": {"clean": 5.53, "with_it": 5.17}, "d_band_centre_of_the_bonded_atoms_when_clean_eV": -2.1, "largest_move_of_a_slab_atom_Å": 0.13, "wavenumbers_cm-1": "1253i 368 392 423 492 548 721 787 804 1168 1508 3344", "structure_Å": "N1 0.00 0.00 1.35; H2 -0.17 -0.21 2.34; N3 1.35 1.66 0.10; H4 0.84 1.03 1.00; Ir(s) 0.64 -1.44 0.09; Ir(s) -1.54 0.34 0.09; Ir(s) -0.04 2.16 -1.28; Ir(s) 2.13 0.39 -1.28; Ir(s) 2.50 3.06 -0.61"}}, "run_times": ["a search for a fragment's poses with the learned potential PET-MAD (74 atoms): 125 s on 16 vCPUs (AMD EPYC).", "a search for a step's saddles with the learned potential PET-MAD (76 atoms): 1,689 s on 16 vCPUs (AMD EPYC 9755).", "rev-vdW-DF2 search for a saddle and its ends in our DFT code, with the learned potential PET-MAD choosing the steps (76 atoms): 770 s on 16 vCPUs (AMD EPYC 9755).", "rev-vdW-DF2 relaxation of a slab in our DFT code (72 atoms): 37 s on 16 vCPUs (AMD EPYC).", "rev-vdW-DF2 single point on a slab in our DFT code, with a search for lower electronic states, 3 runs (72 to 76 atoms): 23 to 685 s each on 16 vCPUs (AMD EPYC, AMD EPYC 9755).", "r²SCAN+rVV10 single point on a slab in our DFT code, with a search for lower electronic states, 2 runs (72 to 76 atoms): 120 to 346 s each on 16 vCPUs (AMD EPYC, AMD EPYC 9755).", "optB88-vdW single point on a slab in our DFT code, with a search for lower electronic states, 2 runs (72 to 76 atoms): 48 to 111 s each on 16 vCPUs (AMD EPYC, AMD EPYC 9755).", "RPBE single point on a slab in our DFT code, with a search for lower electronic states, 2 runs (72 to 76 atoms): 37 to 95 s each on 16 vCPUs (AMD EPYC, AMD EPYC 9755).", "searches for saddles and their ends with a learned potential, and not DFT (76 atoms): 37 s on one shared H100.", "rev-vdW-DF2 force constants of an adsorbate by finite differences in our DFT code (76 atoms): 895 s on 16 vCPUs (AMD EPYC 9755)."]}